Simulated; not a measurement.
{"material": "amorphous La₀.₆Ta₀.₄O₁.₉ on GaAs", "family": "amorphous insulators on silicon, germanium and other cubic channels", "design": {"channel": "GaAs", "host": "La", "guest": "Ta", "share": 0.4, "nitrogen": 0}, "what": "band alignment of amorphous La₀.₆Ta₀.₄O₁.₉ and GaAs(001), as the mean of 10 stacks", "method": "A stack is periodic, with two abrupt interfaces on GaAs(001), and has no native oxide, interlayer, hydrogen or fixed charge. Both of the channel's faces end in Ga. The insulator has just enough extra anions to take the electrons of the faces' cut bonds. The insulator was melted and quenched between the faces by the learned potential PET-MAD, with every mass set to 25 u, under restraints that keep the channel whole, its back bonds free of anions, the anions apart and the film unpolarised. Then r²SCAN relaxed it for up to about eight steps at one k-point, with the channel's inner planes held, and lined up the two sides by the potentials at their atoms. The insulator's edges are medians over 6 cells of the glass alone, which PET-MAD quenched and r²SCAN relaxed. They are from PBE0 with 1/ε∞ of exact exchange, in one snapshot of PET-MAD's zero-point and 300 K vibrations. The channel's edges are HSE06's at r²SCAN's lattice, with the valence edge raised as spin–orbit coupling raises r²SCAN's. The code is our DFT code, but for the channel's lattice and spin–orbit shift and the glass's ε∞, which are VASP's. The optical permittivity is from r²SCAN in VASP.", "check_against_measurements": {"summary": "This method failed its check, against internal photoemission from one group on 12 channels and photoemission from seven groups on silicon. Between channels, a change in the insulator's conduction edge over the channel's valence edge was 0.68 eV off (root mean square), where 0.5 was allowed and predicting no change gives 0.70. A change of insulator was 0.69 eV off for electrons, against 0.64, and 0.87 for holes, against 0.92. Without silica, both were about twice as far off as predicting no change. Against internal photoemission, the conduction edges of insulators other than silica lay 0.5 eV too low on silicon, on average, and 0.5 eV too high on germanium. Barriers for holes were 0.7 eV too high on average, and Al₂O₃'s and HfO₂'s on silicon 0.9 to 2.3 eV too high. Nine of the alloy channels weren't compared, SiGe among them. The channel's gap, which the barrier for electrons subtracts, is unchecked, as are the density, the permittivity and the bonds.", "properties": {}}, "caveats": ["The potential feels no long-range field, and it sets where the ions near the interface end up, and so the interface's dipole. Melting eight pairs again in r²SCAN moved their mean barriers by up to 0.7 eV, and the standard errors leave that out.", "A stack has a gap if r²SCAN gives it over 0.3 eV at its one k-point. The others are averaged in, and the mean is unsound if they are the majority.", "By our own rule, a cell is partly crystallised if its cations' strongest Bragg peak is over half a perfect crystal's. Glassy ones have 0.15 to 0.4 of it, and some lie between.", "The hybrid's gaps of these glasses can miss those of real films by about 2 eV either way. Silica's is 9.9 eV against a measured 8.9 (Afanas'ev and Stesmans, 2000)."], "against_photoemission": "This very pair wasn't compared. In the check's AlLaO₃ on GaAs, the insulator's conduction edge over the channel's valence edge is 0.48 eV above one group's measured value, and the barrier for holes is 0.13 eV below what follows from that group's gap of the insulator. This design may miss by another amount.", "percent_of_stacks_with_a_gap": 100.0, "channel_gap_ev": 1.231, "values": {"electron_barrier_ev": 2.02, "hole_barrier_ev": 2.621, "insulator_gap_ev": 5.873, "density_g_cm3": 6.863, "optical_permittivity": 4.043}, "standard_errors_of_sampling": {"electron_barrier_ev": 0.115, "hole_barrier_ev": 0.097, "insulator_gap_ev": 0.12, "density_g_cm3": 0.119, "optical_permittivity": 0.077}, "standard_deviation_between_stacks_ev": 0.248, "with_the_glass_edges_from": {"r2scan": {"electron_barrier_ev": 1.394, "hole_barrier_ev": 1.678}, "hse06": {"electron_barrier_ev": 1.81, "hole_barrier_ev": 2.341}, "dielectric_dependent_pbe0_at_rest": {"electron_barrier_ev": 2.168, "hole_barrier_ev": 2.694}}, "partly_crystallised_but_counted_with_the_rest": {"stacks": "1 of 10", "cells_of_the_glass": "1 of 6"}, "definitions": "The barrier for holes is the channel's valence edge less the insulator's, and that for electrons is the insulator's conduction edge less the channel's. By our own rule, the glass's valence edge passes over one filled level for every 20 anions, which in oxides usually puts it 0.2 to 0.7 eV under the highest, and with nitrogen can put it further. Its conduction edge passes over up to as many empty levels that are spread over fewer than ten atoms.", "run_times": ["r²SCAN and HSE06 on the channel's crystal in our DFT code (8 atoms): 46 s on 16 vCPUs (Intel Xeon).", "melt, quench and vibrations of the glass with PET-MAD, 6 runs (93 atoms): 707 to 1,874 s each on 4 vCPUs (AMD EPYC, Intel Xeon).", "r²SCAN relaxation of the glass in our DFT code, 6 runs (93 atoms): 169 to 746 s each on 16 vCPUs (AMD EPYC, Intel Xeon).", "levels of the glass in our DFT code, once with HSE06 and twice with dielectric-dependent PBE0, 6 runs (93 atoms): 213 to 417 s each on 16 vCPUs (AMD EPYC, Intel Xeon).", "melt and quench of the insulator on the channel with PET-MAD, 10 runs (216 atoms): 436 to 1,145 s each on 16 vCPUs (AMD EPYC, Intel Xeon).", "r²SCAN relaxation of the stack in our DFT code, 10 runs (216 atoms): 222 to 1,142 s each on 16 vCPUs (AMD EPYC, Intel Xeon)."]}